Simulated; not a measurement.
{"formula": "Sc2Mo3Ge4", "space_group": "Pnma", "property": "surface energy and work function", "of": {"face": "(1 0 0)", "termination": "2 Sc, with Ge at 0.12 Å beneath it as cut"}, "method": {"name": "r²SCAN on a slab", "program": "dft", "known_error": "In our r²SCAN tests, work functions were 0.2 eV too low on average and up to 0.7 (37 faces of 16 crystals), and five elements' mean surface energies within 21% of measurement; compounds' are untested."}, "notes": ["The surface stress is rough: in our test on one face of a metal, it went from 0.8 to 1.9 N/m with the mesh and the thickness.", "The cut parts a slightly buckled plane of atoms, and a face that ends in the whole plane can have very different values.", "The cut breaks 13.5 Mo–Ge (2.58 to 2.65 Å), 13.5 Sc–Ge (2.74 to 2.91 Å), 6.8 Sc–Sc (3.34 to 3.51 Å), 4.5 Mo–Mo (2.94 Å), 4.5 Sc–Mo (3.33 Å) and 2.3 Ge–Ge (2.69 Å) bonds per nm², for the two new faces together.", "The slab is bare and stoichiometric. A learned potential (PET-OMat) chose its cut and starting positions, from which r²SCAN relaxed it. A reconstruction may have been missed, and no other thickness was tried."], "values": {"surface_energy_J_per_m2": 1.85, "work_function_eV": 3.7, "tensile_surface_stress_averaged_over_directions_N_per_m": 2.5, "outer_atoms_move_out_from_slab_middle_A": {"Sc": -0.14}}, "structure": {"cell": {"a": 6.688, "b": 12.852, "c": 6.897}, "sites": [["Sc", "8d", 0.0105, 0.0905, 0.1734], ["Mo", "4c", 0.1634, 0.25, 0.5029], ["Mo", "8d", 0.1702, 0.6256, 0.343], ["Ge", "4c", 0.0292, 0.25, 0.8779], ["Ge", "4c", 0.3072, 0.25, 0.1524], ["Ge", "8d", 0.1757, 0.0456, 0.5418]], "relaxed_in": "r²SCAN", "starting_structure": "a calculated one from the Materials Project", "slab": {"atoms": 72, "thickness_A": 13.4, "surface_cell": {"a": 6.9, "b": 12.85, "gamma": 90.0}}}, "ground_state": {"method": "r²SCAN", "program": "dft", "energy_above_hull_meV_per_atom": 0, "magnetic_order": "none"}, "run_times": {"this_property": ["The learned potential PET-OMat, first guess at the structure, which DFT may not use (36 atoms): 10 s on 4 vCPUs (Intel Xeon).", "The learned potential PET-OMat, screening and relaxations of candidate slabs, 4 runs (at most 112 atoms): from 43 s (1 face) to 3.0 min (12 faces) on 16 vCPUs, summing to 5.4 min.", "r²SCAN relaxation in a fixed cell, 4 runs (cell with vacuum): from 44 s (36 atoms, 36 k-points, 5 steps) to 3.6 min (72 atoms, 18 k-points, 6 steps) on 16 vCPUs, summing to 7.5 min.", "r²SCAN single point, 7 runs: from 36 s (36 atoms, 72 k-points, cell with vacuum) to 4.0 min (72 atoms, 40 k-points, cell with vacuum) on 16 vCPUs, summing to 15 min.", "Together these used 7.3 vCPU-hours.", "These runs were for 4 cuts of its faces together."]}}